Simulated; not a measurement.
{"formula": "La4FeGa3O12", "space_group": "P-1", "property": "dielectric response", "method": {"name": "r²SCAN+U (U = 2.5 eV on Fe) finite displacements for the vibrations and the Born charges, by forces and Berry phases, and HSE06 perturbation theory for the electronic permittivity, at 0 K, in its magnetic order", "program": "dft", "known_error": "In our tests of this method on magnetic insulators in which HSE06 gave a value, most of them with a U, the electronic permittivity was typically 5% from the measured one (12 crystals, whose mean errors reached 10%), and the static one typically 7% (15, many measured at room temperature, whose mean errors reached 21%)."}, "notes": ["Perturbation theory here doesn't take r²SCAN with spin, so the electronic permittivity is HSE06's, on the same structure.", "The indices and the reflectance, at normal incidence, hold well below the gap and above the vibrations, and the polarisability is by Clausius and Mossotti's relation. A single permittivity is a mean over directions, and the single index and the reflectance follow from the mean electronic permittivity. The principal indices are listed lowest first, and the birefringence is their spread.", "Tensors have x along a and y in the plane of a and b, and a Born tensor is that of the atom at its site's listed position, with a row for each direction of the field. An element's sites are numbered in the structure's order.", "The listed frequencies are harmonic, at Γ and transverse, with each degenerate set given once. Stability away from Γ wasn't calculated.", "The remaining notes are on the crystal's structure and ground state.", "In our tests on oxides, the gap in r²SCAN with a U missed measured ones by 0.5 eV on average, and was about as often too wide as too narrow.", "r²SCAN+U can choose the wrong magnetic order, or give one to a crystal that really has none."], "values": {"static_permittivity": 29.2, "electronic_permittivity": 4.57, "ionic_permittivity": 24.7, "refractive_index": 2.14, "principal_refractive_indices": [2.118, 2.127, 2.167], "birefringence": 0.049, "reflectance_below_the_gap": 0.131, "electronic_polarisability_Å3_per_formula_unit": 30.9, "static_permittivity_tensor": [[28.6, -2.0, 4.2], [-2.0, 25.9, -2.6], [4.2, -2.6, 33.2]], "electronic_permittivity_tensor": [[4.56, 0.09, 0.01], [0.09, 4.64, -0.01], [0.01, -0.01, 4.51]], "born_charges_e": [{"site": "La1", "mean": 4.33, "tensor": [[4.2, 0.24, 0.08], [0.25, 4.45, -0.07], [0.11, -0.04, 4.35]]}, {"site": "La2", "mean": 4.26, "tensor": [[4.26, 0.19, 0.07], [0.32, 4.57, -0.09], [0.09, -0.03, 3.97]]}, {"site": "Fe", "mean": 3.71, "tensor": [[3.83, 0.2, -0.06], [-0.03, 3.75, 0.05], [-0.14, -0.08, 3.54]]}, {"site": "Ga1", "mean": 3.36, "tensor": [[3.36, 0.13, -0.03], [-0.05, 3.3, 0.07], [-0.1, -0.05, 3.42]]}, {"site": "Ga2", "mean": 3.5, "tensor": [[3.47, -0.03, -0.03], [0.02, 3.56, 0.03], [-0.02, 0.06, 3.46]]}, {"site": "O1", "mean": -2.63, "tensor": [[-2.69, 0.07, 0.34], [0.06, -2.81, -0.26], [0.27, -0.25, -2.39]]}, {"site": "O2", "mean": -2.63, "tensor": [[-2.42, -0.14, -0.04], [-0.11, -2.84, 0.38], [-0.02, 0.3, -2.63]]}, {"site": "O3", "mean": -2.6, "tensor": [[-2.56, -0.12, -0.13], [-0.12, -2.57, 0], [-0.19, -0.01, -2.65]]}, {"site": "O4", "mean": -2.58, "tensor": [[-2.46, -0.06, -0.09], [-0.07, -2.64, 0.12], [-0.07, 0.18, -2.63]]}, {"site": "O5", "mean": -2.61, "tensor": [[-2.82, -0.24, -0.33], [-0.23, -2.55, -0.06], [-0.29, -0.02, -2.47]]}, {"site": "O6", "mean": -2.58, "tensor": [[-2.58, -0.08, 0.18], [-0.08, -2.69, -0.1], [0.23, -0.12, -2.48]]}], "infrared_active_frequencies_cm-1": [78, 98, 123, 131, 159, 171, 175, 199, 232, 241, 265, 271, 273, 282, 282, 285, 298, 301, 304, 309, 357, 384, 389, 475, 491, 517, 561, 562, 603, 683], "permittivity_that_each_adds": [0.01, 0.01, 0.01, 7.26, 3.05, 0.05, 2.18, 0.01, 0.13, 0.02, 2.93, 0.83, 2.57, 1.75, 0.33, 0.3, 0.39, 1.74, 0.03, 0.41, 0.0, 0.13, 0.09, 0.0, 0.01, 0.01, 0.18, 0.13, 0.09, 0.0], "other_optical_frequencies_cm-1": [67, 82, 92, 100, 126, 137, 146, 154, 174, 198, 232, 268, 281, 283, 304, 353, 384, 395, 408, 421, 423, 444, 477, 517, 541, 682, 711], "highest_polar_longitudinal_frequency_cm-1": 684}, "structure": {"cell": {"a": 5.519, "b": 5.515, "c": 9.541, "alpha": 106.86, "beta": 90.21, "gamma": 119.52}, "sites": [["La", "2i", 0.1193, 0.2448, 0.3759], ["La", "2i", 0.3825, 0.7573, 0.1259], ["Fe", "1a", 0, 0, 0], ["Ga", "1f", 0.5, 0, 0.5], ["Ga", "2i", 0.2488, 0.4986, 0.7489], ["O", "2i", 0.0483, 0.6701, 0.8729], ["O", "2i", 0.1469, 0.2095, 0.8524], ["O", "2i", 0.1056, 0.7917, 0.396], ["O", "2i", 0.3544, 0.7899, 0.6447], ["O", "2i", 0.4005, 0.2115, 0.1054], ["O", "2i", 0.4497, 0.3245, 0.6243]], "relaxed_in": "r²SCAN+U (U = 2.5 eV on Fe)", "starting_structure": "a calculated one from the Materials Project"}, "ground_state": {"method": "r²SCAN+U", "program": "dft", "energy_above_hull_meV_per_atom": 8, "magnetic_order": "antiferromagnetic"}, "notes_on_the_results": {"notes": ["Of the 24.7 that the ions add to the mean permittivity, 7.26 comes from the vibration at 131 cm⁻¹ (kinetic energy 41% O, 41% La and 15% Ga), 3.05 from that at 159 cm⁻¹ (44% La, 26% Ga and 24% O) and 2.93 from that at 265 cm⁻¹ (46% O and 44% Ga). The polar vibrations' mean frequency, weighted by what each adds and taken over inverse squares, is 179 cm⁻¹.", "The lowest optical vibration's kinetic energy is 100% O, and the highest one's 100% O.", "The structure's symmetry forbids piezoelectricity.", "For comparison, the crystal was relaxed again and calculated wholly in PBEsol, with a U of 3.5 eV on Fe. Its volume there is 1.0% smaller. Its gap on the k-mesh is then 2.08 eV. That gives a mean electronic permittivity of 5.44 and a static one of 31.1, with the lowest vibration at 70 cm⁻¹. That relaxation, and any run in PBEsol with phonons or Berry phases, count in this record's times, but not in its values."]}, "run_times": {"this_property": ["r²SCAN+U finite-difference Γ-point phonons with their ground state (40 atoms, 40 k-points, spin-polarised): 58 min on 16 vCPUs (Intel Xeon).", "r²SCAN+U single point with Berry-phase polarisation, 61 runs (40 atoms, 54 k-points, spin-polarised): 31 s to 4.9 min each on 16 vCPUs (Intel Xeon), summing to 1.9 h.", "HSE06 single point (40 atoms, 12 k-points, spin-polarised): 77 s on 16 vCPUs (Intel Xeon).", "HSE06 DFPT permittivity and Born charges with their ground state (40 atoms, 12 k-points, further k-points of its own for the field's response, spin-polarised): 13 min on 32 vCPUs (Intel Xeon).", "PBEsol+U single point, 2 runs (40 atoms, spin-polarised): 22 s (16 k-points) and 30 s (96 k-points) on 16 vCPUs (Intel Xeon).", "PBEsol+U relaxation (40 atoms, 16 k-points, spin-polarised, 6 steps): 26 s on 16 vCPUs (Intel Xeon).", "PBEsol+U single point with band energies, 2 runs (40 atoms, 96 k-points, spin-polarised): 67 s (bands at 22 k-points) and 1.9 min (bands at 68 k-points) on 16 vCPUs (Intel Xeon).", "PBEsol+U DFPT Γ-point phonons, permittivity and Born charges with their ground state (40 atoms, 40 k-points, further k-points of its own for the field's response, spin-polarised): 8.2 min on 16 vCPUs (Intel Xeon).", "Together these used 56 vCPU-hours."]}}